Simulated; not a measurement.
{"formula": "Nd2(C2O4)(HPO3)2·4H2O", "space_group": "P-1", "property": "electric field gradients and quadrupole couplings", "method": {"name": "r²SCAN", "program": "our DFT code", "known_error": "In our tests on 74 crystals, 83 quadrupole couplings of various elements lay typically 10% from the measured ones, and within 25% four times in five, though small ones can be far off."}, "notes": ["The gradients are for atoms at rest. Vzz is the tensor's principal value of largest size. A coupling is the size of eQVzz/h, for the isotope's tabulated quadrupole moment Q (Stone, IAEA, INDC(NDS)-0833, 2021). A site's number counts its element's sites in the structure's order.", "Our tests had no ²H. Where water or a CH₃, NH₃ or NH₄ group turns, a measured coupling is an average, and can be far smaller.", "Any hyperfine field from the 4f moments of Nd is left out.", "The remaining notes are on the crystal's structure and ground state.", "Nd is calculated as trivalent, with its 4f electrons held in the core, so their moment and levels are left out. Its PAW file is pslibrary's, regenerated with an added f projector that was set by agreement with VASP.", "The gap in r²SCAN is usually too narrow, but the 4f levels that are left out, above all Pr's and Tb's, can really lie inside a wide gap, and make the real one narrower still."], "caution": "Some of these results are doubtful; see the notes after them.", "structure": {"cell": {"a": 6.652, "b": 7.042, "c": 7.626, "alpha": 110.03, "beta": 94.66, "gamma": 90.2}, "sites": [["Nd", "2i", 0.1308, 0.2245, 0.4358], ["H", "2i", 0.1745, 0.5182, 0.8327], ["H", "2i", 0.2862, 0.332, 0.8677], ["H", "2i", 0.386, 0.7137, 0.3024], ["H", "2i", 0.5565, 0.16, 0.9382], ["H", "2i", 0.5316, 0.7623, 0.87], ["C", "2i", 0.0676, 0.9115, 0.0011], ["P", "2i", 0.3282, 0.7476, 0.4824], ["O", "2i", 0.0606, 0.7609, 0.8528], ["O", "2i", 0.1743, 0.9316, 0.1495], ["O", "2i", 0.1811, 0.5742, 0.4705], ["O", "2i", 0.2016, 0.9389, 0.5384], ["O", "2i", 0.2054, 0.3759, 0.7755], ["O", "2i", 0.4384, 0.221, 0.9987], ["O", "2i", 0.4811, 0.2357, 0.3895]], "relaxed_in": "r²SCAN", "starting_structure": "a measured one from the Crystallography Open Database"}, "values": {"sites": {"Nd": {"Vzz_1e21_V_per_m2": null}, "H1": {"Vzz_1e21_V_per_m2": 3.58, "asymmetry": 0.13, "isotope": "2H", "quadrupole_coupling_size_MHz": 0.247, "highest_NQR_line_MHz": 0.194}, "H2": {"Vzz_1e21_V_per_m2": 3.25, "asymmetry": 0.13, "isotope": "2H", "quadrupole_coupling_size_MHz": 0.224, "highest_NQR_line_MHz": 0.176}, "H3": {"Vzz_1e21_V_per_m2": 1.73, "asymmetry": 0.02, "isotope": "2H", "quadrupole_coupling_size_MHz": 0.119, "highest_NQR_line_MHz": 0.09}, "H4": {"Vzz_1e21_V_per_m2": 3.95, "asymmetry": 0.14, "isotope": "2H", "quadrupole_coupling_size_MHz": 0.273, "highest_NQR_line_MHz": 0.214}, "H5": {"Vzz_1e21_V_per_m2": 3.84, "asymmetry": 0.14, "isotope": "2H", "quadrupole_coupling_size_MHz": 0.266, "highest_NQR_line_MHz": 0.209}, "C": {"Vzz_1e21_V_per_m2": 3.84, "asymmetry": 0.27}, "P": {"Vzz_1e21_V_per_m2": 2.36, "asymmetry": 0.73}, "O1": {"Vzz_1e21_V_per_m2": -11.6, "asymmetry": 0.58, "Vzz_axis": "at 88° to its shortest bond (to C)", "isotope": "17O", "quadrupole_coupling_size_MHz": 7.21, "highest_NQR_line_MHz": 2.04}, "O2": {"Vzz_1e21_V_per_m2": -12.2, "asymmetry": 0.49, "Vzz_axis": "at 87° to its shortest bond (to C)", "isotope": "17O", "quadrupole_coupling_size_MHz": 7.57, "highest_NQR_line_MHz": 2.18}, "O3": {"Vzz_1e21_V_per_m2": 7.77, "asymmetry": 0.15, "Vzz_axis": "towards a neighbouring P", "isotope": "17O", "quadrupole_coupling_size_MHz": 4.81, "highest_NQR_line_MHz": 1.44}, "O4": {"Vzz_1e21_V_per_m2": 7.65, "asymmetry": 0.26, "Vzz_axis": "towards a neighbouring P", "isotope": "17O", "quadrupole_coupling_size_MHz": 4.74, "highest_NQR_line_MHz": 1.4}, "O5": {"Vzz_1e21_V_per_m2": -13.4, "asymmetry": 0.76, "Vzz_axis": "at 89° to the line to its nearest atom, an H", "isotope": "17O", "quadrupole_coupling_size_MHz": 8.32, "highest_NQR_line_MHz": 2.29}, "O6": {"Vzz_1e21_V_per_m2": -15.4, "asymmetry": 0.72, "Vzz_axis": "at 89° to the line to its nearest atom, an H", "isotope": "17O", "quadrupole_coupling_size_MHz": 9.56, "highest_NQR_line_MHz": 2.65}, "O7": {"Vzz_1e21_V_per_m2": 7.59, "asymmetry": 0.23, "Vzz_axis": "towards a neighbouring P", "isotope": "17O", "quadrupole_coupling_size_MHz": 4.7, "highest_NQR_line_MHz": 1.39}}}, "ground_state": {"method": "r²SCAN", "program": "our DFT code", "energy_above_hull_meV_per_atom": 114, "magnetic_order_without_4f_moments": "none"}, "notes_on_the_results": {"notes": ["In 10²¹ V/m², Vzz comes out as −5.31 (asymmetry 0.90) at Nd. That isn't given as a value, since the 4f electrons are frozen as a round shell, which leaves out their own gradient.", "By Löwdin's projections, O2's p orbital along the axis of Vzz holds 1.80 electrons, and the two across it 1.50 each on average; O5's p orbital along the axis of Vzz holds 1.94 electrons, and the two across it 1.57 each on average; O6's p orbital along the axis of Vzz holds 1.97 electrons, and the two across it 1.56 each on average. These counts move charge from anions to cations, so they compare only between sites with like neighbours, and to about 0.03 electron. In our tests such counts followed large changes of a gradient, but not always those of about 10%.", "Where the asymmetry is near 1, Vzz's sign and axis say little."]}, "run_times": {"this_property": ["Our DFT code, r²SCAN single point with electric field gradients (30 atoms, 120 k-points): 17 s on 16 vCPUs (AMD EPYC).", "Our DFT code, r²SCAN single point (30 atoms, 120 k-points): 22 s on 16 vCPUs (AMD EPYC).", "Together these used 10 vCPU-minutes."]}}